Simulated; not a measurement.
{"formula": "La2Zn3GaAl4", "space_group": "P-4m2", "property": "Bader charges", "method": {"name": "r²SCAN, with Bader's analysis of the density", "program": "our DFT code", "known_error": "In our tests on over 100 crystals, our DFT code's and VASP's mean charges of an element differed by 0.01 e in the median, and by about 0.3 e at most, in perchlorates, where our DFT code's match a calculation with all the electrons."}, "notes": ["Sites are numbered by element in the order of the structure's list, and are given only where an element's atoms differ by 0.05 e or more.", "A Bader charge is not an oxidation state: in a salt it's usually smaller, and in an alloy it also counts how the atoms share the space.", "Our own script averages the atoms' charges, and gives any maximum of the density on a bond between two like atoms of a non-metal or metalloid to those atoms.", "Electrons between the atoms, as in an electride, count as an atom's unless the density has a maximum there."], "structure": {"cell": {"a": 4.311, "c": 10.739}, "sites": [["La", "2g", 0, 0.5, 0.2467], ["Zn", "1a", 0, 0, 0], ["Zn", "2g", 0, 0.5, 0.6349], ["Ga", "1b", 0.5, 0.5, 0], ["Al", "1c", 0.5, 0.5, 0.5], ["Al", "1d", 0, 0, 0.5], ["Al", "2g", 0, 0.5, 0.8666]], "relaxed_in": "r²SCAN", "starting_structure": "a calculated one from the Alexandria database"}, "values": {"mean_charges_e": {"La": 1.39, "Zn": -1.41, "Ga": -1.35, "Al": 0.7}, "charges_of_unlike_sites_e": {"Zn1": -0.92, "Zn2": -1.65, "Al1": 0.65, "Al2": 0.63, "Al3": 0.76}, "mean_basin_volumes_Å3": {"La": 23.2, "Zn": 23.5, "Ga": 24.6, "Al": 14.5}}, "ground_state": {"method": "r²SCAN", "program": "our DFT code", "energy_above_hull_meV_per_atom": 12, "magnetic_order": "none"}, "run_times": {"this_property": ["Our DFT code, r²SCAN single point with Bader charges (10 atoms, 432 k-points): 51 s on 4 vCPUs (AMD EPYC)."]}}